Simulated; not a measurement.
{"what": "Modifying a surface, as before an etch: added HF, on fluorinated MgO(111), with 13.1 bridging F per nm²", "coverage": "6 HF molecules in the cell, which is 6.6 per nm², or 1/2 for each (1×1) cell of the unreconstructed face", "series": "The coverage changes, through 1, 2, 4, 6 and 8 in the cell.", "method": "Plane-wave PAW DFT in our DFT code, with a smooth cutoff centred on 570 eV, a Γ-centred 2×2 mesh, a dipole correction, and Gaussian smearing of 0.02 eV, extrapolated to zero. Slabs and gases were relaxed in r²SCAN+rVV10. RPBE, rev-vdW-DF2 and HSE06 are single points on the r²SCAN+rVV10 structures and lattice, and of those only rev-vdW-DF2 has dispersion. The cell keeps the untreated lattice, so a modified layer can be strained. Energies have no zero-point, thermal or spin–orbit terms, and none is a barrier. Each slab's energy had a search for lower electronic states, spin-polarised ones included (a lighter one in HSE06). Each gas is the lowest of a few shapes, in each functional's own lowest spin, which needn't be the measured ground state.", "starting_surface": "Mg₃₆F₂₄O₂₄, over 91.5 Å². The slab was cut from the bulk crystal, with 3 layers of Mg, of which the lowest is held. Its outer plane is of F. Its back has the same ending, which is held too.", "search": "Basin hopping with short anneals, on the learned potentials PET-MAD-XS and PET-MAD-S (1.6), which have no spin, tried 18,313 structures, with the added atoms on the surface, in its bonds and beneath it. From the lowest, 200 more were tried on another learned potential. The lowest structures at a neighbouring coverage (after a further search) were also tried here, first on a learned potential. The structure shown was missed by this coverage's own search, and found by a further search from a neighbouring coverage's lowest. The surface's own atoms could move, but none was added or lost. A structure didn't count if a molecule had come off (but for a hydride that hydrogen bonds hold), if two like added atoms had bonded, if one lay among the held atoms, or if it stood over 6 Å above the starting top. DFT calculated 21 of them and relaxed 13, with PET-MAD-S choosing the optimiser's steps. The lowest in this cell needn't be the real surface's form, nor one that it can reach.", "known_errors": "This surface's values haven't been checked against measurements. On elemental metals, r²SCAN+rVV10 overbound 14 measured adatoms by a mean 12% of their bonds (0.41 eV), and RPBE erred by 5%. Against nine measured enthalpies of reactions among main-group gases, the bare electronic energies were off by a mean 2% (0.16 eV) in r²SCAN+rVV10, 8% in RPBE, 5% in rev-vdW-DF2 and 2% in HSE06. Against four of tungsten's fluorides, which also lack spin–orbit coupling, r²SCAN+rVV10 overbound by a mean 7% (0.9 eV). Removal energies haven't been checked against measurements, and aren't etch rates. They can jump by several eV between coverages, with how well the hole heals. Of about 1,600 whose remaining atoms another calculation also reached, a fifth were over 10% lower with the rest in its lowest known form. RPBE's removal energies can be far below the others'. In one test each on Si, TiN and HfO₂, relaxing the slabs in RPBE at its own volume raised them by 1, 5 and 19% (up to 0.65 eV), which closed under a fifth of that difference. A second search, twice as hard and from another seed, ended over 0.05 eV a cell above or below the first in 3 of 78 plain overlayers, and in 33 of 76 rebuilt layers. Those 33 differed by a median 3% of the mean reaction energy (0.04 eV), and four by over 10%. On the same structures and one k-point, VASP differed from our DFT code by a mean 0.7% in both 173 reaction energies (0.01 eV) and 100 removal energies (0.03 eV). Lower structures can still have been missed. A rebuilt layer's shift of levels depends on the structure that its search ended in, which all the methods share. In 76 such layers a second search moved it by a mean 22% (0.24 eV) in r²SCAN+rVV10, and by up to 2 eV, with a change of sign. It moved 78 plain overlayers' shifts by a mean 4%, and seven of those by 0.05 to 0.5 eV.", "lowest_structure_in_r²SCAN+rVV10": "Back bonds broken in the cell: 18. Added atoms that lie beneath a neighbour, other than H on N, O or a halogen: 2. Atoms other than H, N, O, S and halogens that lie over 1.2 Å from the starting places that they best match: 4 Mg (up to 2.3 Å; 4 lifted by over 1.5 Å, and at most 2.3). Still whole: 0 of the 6 HF. Formed, and still on the surface: 2 H₂O (2 bonded to an atom of the surface).", "reaction_energies_eV (negative is downhill)": [{"reaction": "HF(g) → HF(surface, split or whole)", "mean_from_the_starting_surface": {"r²SCAN+rVV10": -1.26, "RPBE": -1.04, "rev-vdW-DF2": -1.19, "HSE06": -1.11}, "methods_on_its_sign": "they agree", "mean_from_4_to_6_in_the_cell": {"r²SCAN+rVV10": -1.72, "RPBE": -1.14, "rev-vdW-DF2": -1.53, "HSE06": -1.43}}], "taking_off_an_atom": {"about": "The energy to take one atom of the surface into the gas, alone or with ligands from within 5 Å. PET-MAD-S ranked up to 12 unlike atoms that have enough within that reach, mostly with only their own and the nearest others, and DFT relaxed what the easiest of those left behind. That had no further search, so each value is an upper bound on its reaction's energy in this cell. A lone atom was taken from a modified site. Bonds and moves are net changes, since a like atom can drop into the hole. Only these products were tried.", "from_this_surface": [{"leaves_as": "MgF₂(g)", "its_unpaired_electrons_in_r²SCAN+rVV10": 0, "energy_eV": {"r²SCAN+rVV10": 4.79, "RPBE": 3.29, "rev-vdW-DF2": 4.18, "HSE06": 4.09}, "methods_on_the_sign": "they agree", "bonds_cut": {"Mg–O": 1, "Mg–F": 5}, "net_bonds_gained_by_the_rest": {"Mg–O": 1}, "its_ligands": "It had 2 of its 2 ligands already.", "atoms_tried": 5, "largest_move_of_the_rest_Å": 3.7}, {"leaves_as": "H₂O(g)", "its_unpaired_electrons_in_r²SCAN+rVV10": 0, "energy_eV": {"r²SCAN+rVV10": 1.27, "RPBE": 0.68, "rev-vdW-DF2": 1.12, "HSE06": 0.98}, "methods_on_the_sign": "they agree", "bonds_cut": {"Mg–O": 1}, "its_ligands": "It had 2 of its 2 ligands already.", "atoms_tried": 1, "largest_move_of_the_rest_Å": 0.17}]}, "the_modified_layer": {"about": "All in r²SCAN+rVV10, as means over each group. For the surface's own atoms, two numbers are the values before and after the modification. Bonds are judged by distance. A back bond joins two of the starting surface's atoms, other than H and terminal groups, and counts as broken once it's 25% longer or another atom has gone into it. ICOHP (more negative for a stronger covalent bond, and not a bond energy) and the bond order ICOBI come from our DFT code's own, still provisional projection, and compare only between bonds of the same elements. Bader's charges are left out where their basins are in doubt. Löwdin's depend on the projection, and show only trends. An H on an anion can lie near enough to Mg to count as bonded to it, here and in the removals, which is only a contact.", "added_atoms": [{"atoms": "4 F, bonded to 2 Mg", "height_over_those_Å": 0.95, "Bader_charge_e": -0.89, "Löwdin_charge_e": -0.78, "F–Mg": {"length_Å": 1.905, "range_Å": [1.88, 1.93], "ICOHP_eV": -1.46, "ICOBI": 0.13}}, {"atoms": "2 F, bonded to 4 Mg, with at least one of those over 0.6 Å above it", "height_over_those_Å": 0.46, "Bader_charge_e": -0.93, "Löwdin_charge_e": -0.76, "F–Mg": {"length_Å": 2.063, "range_Å": [2.03, 2.11], "ICOHP_eV": -1.05, "ICOBI": 0.08}}, {"atoms": "6 H, bonded to 1 O", "height_over_those_Å": 0.17, "Bader_charge_e": 0.63, "Löwdin_charge_e": 0.41, "H–O": {"length_Å": 0.972, "ICOHP_eV": -9.42, "ICOBI": 0.75}}], "lowest_and_highest_added_atom_over_the_starting_top_Å": [-2.34, 2.55], "mean_distance_to_the_nearest_like_added_atom_Å": {"H": 2.54, "F": 3.37}, "the_surface's_atoms": [{"atoms": "8 Mg, bonded to 1 F of the added atoms", "rise_Å": -0.01, "Bader_charge_e": [1.75, 1.75], "change_of_Löwdin_charge_e": 0.02, "back_bonds_an_atom": {"before": 6.0, "kept": 5.0, "broken": 1.0}, "kept_back_bonds": {"to": "F, O", "length_Å": [2.078, 2.067], "ICOHP_eV": [-1.37, -1.4], "ICOBI": [0.135, 0.14]}}, {"atoms": "4 lifted Mg, bonded to 2 F of the added atoms", "rise_Å": 2.18, "Bader_charge_e": [1.76, 1.79], "change_of_Löwdin_charge_e": 0.07, "back_bonds_an_atom": {"before": 6.0, "kept": 3.5, "broken": 2.5}, "kept_back_bonds": {"to": "F, O", "length_Å": [1.983, 2.045], "ICOHP_eV": [-1.32, -1.14], "ICOBI": [0.11, 0.101]}}, {"atoms": "2 O, bonded to 1 H of the added atoms", "rise_Å": -0.07, "Bader_charge_e": [-1.73, -1.52], "change_of_Löwdin_charge_e": 0.31, "back_bonds_an_atom": {"before": 6.0, "kept": 4.0, "broken": 2.0}, "kept_back_bonds": {"to": "Mg", "length_Å": [2.099, 2.094], "ICOHP_eV": [-1.36, -1.21], "ICOBI": [0.139, 0.117]}}, {"atoms": "2 lifted O, bonded to 2 H of the added atoms", "rise_Å": 4.51, "Bader_charge_e": [-1.73, -1.26], "change_of_Löwdin_charge_e": 0.65, "back_bonds_an_atom": {"before": 6.0, "kept": 1.0, "broken": 5.0}, "kept_back_bonds": {"to": "Mg", "length_Å": [2.1, 2.077], "ICOHP_eV": [-1.3, -1.3], "ICOBI": [0.135, 0.134]}}], "broken_back_bonds_in_the_cell": 18}, "levels_eV": {"about": "The edges are the highest filled and lowest empty levels on the mesh, from the vacuum over the top face. The whole slab's are often states of its untreated back, so the upper half's take only levels with a third or more of their weight above about the starting slab's middle, and can jump by 1 eV or more as a level crosses that share. They are a thin slab's, which may be surface states, and aren't the bulk's ionisation energy or electron affinity.", "edges": {"r²SCAN+rVV10": {"before": {"whole_slab": [-8.13, -1.89], "upper_half": [-8.13, -1.89]}, "after": {"whole_slab": [-7.59, -1.99], "upper_half": [-7.59, -1.99]}}, "HSE06": {"before": {"whole_slab": [-8.96, -1.81], "upper_half": [-8.96, -1.81]}, "after": {"whole_slab": [-8.43, -1.85], "upper_half": [-8.43, -1.85]}}}, "rise_of_the_vacuum_level_over_the_held_atoms'_potential": {"r²SCAN+rVV10": -0.38, "RPBE": -0.35, "rev-vdW-DF2": -0.35, "HSE06": -0.4}}, "other_structures": {"others_that_r²SCAN+rVV10_relaxed_to_within_0.01_to_0.2_eV_a_cell": 4}, "structure": {"about": "Relaxed in r²SCAN+rVV10, in Cartesian Å, and without its 24 deepest atoms.", "cell": [[10.276, 0.0, 0.0], [-5.138, 8.899, 0.0], [0.0, 0.0, 26.0]], "added": ["H 1.50 3.79 11.33", "H 7.66 0.23 11.33", "F 2.78 7.36 11.00", "F -0.16 3.12 11.00", "F 5.09 8.90 10.90", "F 0.02 5.90 10.90", "H 2.87 3.70 10.62", "H 6.90 1.37 10.62", "H 0.39 5.54 7.30", "H 9.73 0.14 7.30", "F 2.55 7.54 6.44", "F 0.11 3.01 6.44"], "others": ["O 2.30 4.30 11.11", "O 7.71 1.18 11.11", "Mg 1.73 6.03 10.10", "Mg -0.79 1.55 10.10", "Mg 4.36 7.49 9.90", "Mg -0.84 4.56 9.90", "F 8.47 3.03 9.08", "F 3.52 5.89 9.08", "F -4.26 7.38 8.86", "F -1.76 5.94 8.86", "F 6.05 1.48 8.82", "F 3.39 3.02 8.82", "F 3.44 0.03 8.81", "F 0.97 7.42 8.79", "F 0.79 1.58 8.79", "F 5.98 4.44 8.79", "F 8.70 0.01 8.76", "F 0.79 4.57 8.76", "Mg 1.69 0.02 7.88", "Mg -0.83 7.41 7.88", "Mg 4.30 1.52 7.82", "Mg 1.67 3.07 7.80", "Mg 6.96 0.02 7.80", "Mg 6.97 2.98 7.78", "Mg 4.23 4.56 7.78", "Mg 6.82 5.89 7.75", "O -2.57 7.42 6.65", "O 0.02 8.88 6.63", "O 2.53 1.49 6.63", "O 5.12 2.94 6.61", "O 7.66 1.47 6.54", "O 2.57 4.40 6.54", "O 7.64 4.43 6.54", "O 5.15 5.86 6.53", "O 0.01 6.00 6.53", "O 0.05 0.04 6.53", "Mg 8.53 2.98 5.44", "Mg 3.45 5.91 5.44", "Mg 5.96 7.35 5.43", "Mg -1.76 5.87 5.43", "Mg -1.73 8.88 5.42", "Mg 3.44 2.96 5.40", "Mg 5.98 1.49 5.40", "Mg 5.97 4.42 5.38", "Mg 0.83 7.46 5.35", "Mg 0.90 1.48 5.35", "Mg 0.92 4.51 5.34", "Mg 8.57 0.09 5.34", "O -0.86 7.41 4.20", "O -3.44 8.89 4.20", "O 4.26 7.44 4.20", "O -0.83 4.45 4.20", "O 4.27 1.47 4.19", "O 1.72 5.96 4.18", "O -0.84 1.51 4.18", "O 6.84 0.00 4.16", "O 1.71 2.97 4.16", "O -3.43 5.94 4.16", "O 6.84 2.96 4.15", "O 4.27 4.44 4.15"]}, "run_times": ["r²SCAN+rVV10 relaxation of the starting surface in our DFT code, with other functionals' single points (84 atoms): 202 s on 16 vCPUs (AMD EPYC).", "r²SCAN+rVV10 relaxations of a gas in our DFT code, with other functionals' single points, 3 runs (2 to 3 atoms): 746 to 1,851 s each on 8 vCPUs (AMD EPYC, Intel Xeon).", "relaxations with the treatment undone, on the learned potential PET-MAD-S (1.6): 14 s on 16 vCPUs (Intel Xeon 6975P-C).", "HSE06 single points in our DFT code, from r²SCAN+rVV10's states (84 atoms): 457 s on 32 vCPUs (AMD EPYC).", "basin hopping on the learned potentials PET-MAD-XS and PET-MAD-S (1.6), 5 runs (96 atoms): 1,679 to 3,340 s each on 16 vCPUs (AMD EPYC, Intel Xeon).", "random changes to structures, with no calculation: 6 s on 4 vCPUs (Intel Xeon).", "relaxations with a learned potential, and not DFT, 3 runs (96 atoms): 2 to 64 s each on one shared H100.", "r²SCAN+rVV10 relaxations of a coverage's candidates in our DFT code, with other functionals' single points, 2 runs (96 atoms): 446 to 1,185 s each on 16 vCPUs (AMD EPYC, Intel Xeon 6975P-C).", "r²SCAN+rVV10 relaxations of the surfaces that products leave behind, in our DFT code, with other functionals' single points (93 atoms): 571 s on 16 vCPUs (AMD EPYC).", "HSE06 single points in our DFT code, from r²SCAN+rVV10's states (96 atoms): 57 s on one H100."]}